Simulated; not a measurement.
{"formula": "EuSn2I6", "space_group": "R-3m", "property": "refractive index and optical absorption", "method": {"name": "r²SCAN+rVV10 by independent particles, moved to HSE06's gap, without excitons, local fields, phonons or spin–orbit coupling", "program": "dft", "known_error": "In our test on PbTe, whose gap spin–orbit coupling nearly closes, this method falsely made it a solar cell of 28% efficiency."}, "notes": ["Spin–orbit coupling, which is left out, may change the gap and this spectrum.", "The onsets share the error of HSE06's gap. In our tests on three rock-salt chalcogenides of divalent europium, HSE06's gap was 1 to 1.5 eV narrower than the measured one, and we have no test on its other compounds.", "The remaining notes are on the crystal's structure and ground state.", "r²SCAN can make the volume of a compound of divalent Eu 5% too small.", "r²SCAN puts europium's filled 4f states too high, so the real gap may be much wider than r²SCAN's.", "The ground state's two gaps alone don't show whether spin–orbit coupling has inverted the bands.", "With spin–orbit coupling a gap in r²SCAN+rVV10 is usually too narrow, unless the bands are inverted, so it needn't be nearer the real one than the gap without.", "r²SCAN+rVV10 can choose the wrong magnetic order, or give one to a crystal that really has none."], "caution": "Some of these results are doubtful; see the notes after them.", "values": {"refractive_index_at_long_wavelengths": 2.23, "electronic_permittivity": 4.99, "refractive_index_at_589_nm": 2.35, "refractive_index_at_589_nm_by_polarisation": {"across c": 2.38, "along c": 2.29}, "birefringence_at_long_wavelengths": 0.07, "birefringence_at_589_nm": 0.096, "abbe_number": null, "onset_of_direct_absorption_at_1_per_μm_eV": 2.68, "onset_above_band_gap_eV": 0.57, "onset_of_direct_absorption_at_10_per_μm_eV": 4.43, "direct_absorption_at_589_nm_per_μm": 0, "efficiency_of_an_ideal_solar_cell_0.5_μm_thick_by_direct_absorption_percent": 8.3}, "structure": {"cell": {"a": 4.53, "c": 63.237}, "sites": [["Eu", "3a", 0, 0, 0], ["Sn", "6c", 0, 0, 0.445], ["I", "6c", 0, 0, 0.0827], ["I", "6c", 0, 0, 0.1927], ["I", "6c", 0, 0, 0.3037]], "relaxed_in": "r²SCAN+rVV10", "starting_structure": "a calculated one, made by putting other elements into a structure from the Materials Project or the Crystallography Open Database and relaxing it with the learned potential PET-OMat"}, "ground_state": {"method": "r²SCAN+rVV10", "program": "dft", "energy_above_hull_meV_per_atom": 6, "magnetic_order": "ferromagnetic", "kind_of_order_is_decided_in_this_method": false}, "notes_on_the_results": {"notes": ["Spin–orbit coupling takes much of r²SCAN+rVV10's gap, so this spectrum, which lacks it, may be far from the real one.", "Every transition is moved up by 1.75 eV, which makes the least direct gap 2.11 eV, as in HSE06. That is also its band gap.", "The transition across r²SCAN+rVV10's least direct gap, at Γ, is forbidden or nearly so: its Kane energy 2|p|²/m is under 0.01 eV. The first transition at that point whose mean Kane energy is 1 eV or more lies 1.80 eV higher.", "Direct absorption that is under 1 per μm, but can still matter in a thick piece, begins at the least direct gap of 2.11 eV.", "Some polarisation reaches 1 per μm at 2.68 eV, and at 2.80 eV all of them do, a spread of 0.12 eV. By axis, it is first reached at 2.68 eV across c and 2.80 eV along c.", "Up to 9 eV, the mean ε₂, smoothed by 0.1 eV, has peaks of 0.65 at 2.9 eV and 11 at 5.9 eV.", "The mean index rises by 0.1201 from 656 to 486 nm, for an Abbe number of 11.3, which doesn't count, since the crystal absorbs at or near those wavelengths.", "Sunlight (AM1.5G) offers 12.2 mA/cm² above the band gap of 2.11 eV, of which a film 500 nm thick on a mirror, with no reflection at its front, absorbs 5.0. With only the radiative loss of a perfect absorber with that gap, a film's efficiency would be 8.3%. That is as uncertain as the absorption near the edge.", "The shift exceeds the gap that it corrects, so the strength of the absorption near the edge is uncertain. Where that absorption is strong, the index is uncertain too, even at long wavelengths. In a magnet one shift for all transitions is crude, and those within an ion's own shell, which colour many such crystals, are missing. Local fields would lower the index and the absorption most for light polarised perpendicular to its layers. In our tests on four layered semiconductors, that index less the one within the layers was 0.2 to 0.6 too high, so a large birefringence may be half the real one, and a small one many times too small or of the wrong sign. If p, d or f levels of I form a band edge, spin–orbit coupling mixes them, which can brighten a weak or forbidden transition, though not one that parity forbids, and can shrink the spread between polarisations. r²SCAN+rVV10 misplaces the f levels of Eu, so the transitions from or to them are unreliable.", "The remaining notes are on the crystal's structure and ground state.", "The magnetic order is undecided, since the lowest states are too close to rank with confidence."]}, "run_times": {"this_property": ["HSE06 single point with band energies (9 atoms, 25 k-points, bands at 5 k-points, spin-polarised): 75 s on 16 vCPUs (AMD EPYC).", "r²SCAN+rVV10 single point with independent-particle optics (9 atoms, 128 k-points, 152 bands, k·p interpolation between the k-points, spin-polarised): 46 s on 16 vCPUs (AMD EPYC).", "r²SCAN+rVV10 single point with independent-particle optics (9 atoms, 128 k-points, 1 k-point for the optics, 26 empty bands, spin-polarised): 37 s on 16 vCPUs (AMD EPYC).", "Together these used 42 vCPU-minutes."]}}